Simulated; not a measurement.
{"material": "amorphous Zn₅₃In₄₇ oxide", "nominal_atomic_percent": {"In": 21.03, "O": 55.26, "Zn": 23.71}, "how_its_cells_were_made": "The learned potential PET-MAD-S 1.6 cooled 6 melts of about 98 atoms (starting temperature 2700 to 3400 K) at 60 to 75 K/ps, with its pressure corrected to DFT's, to 45% of their starting temperature, and then to 300 K in a few ps. VASP, in r²SCAN+rVV10 without spin, then relaxed each glass's atoms and volume at 0 K. Springs kept the hot anions from pairing. So fast a quench leaves more disorder than a real glass has, and the composition may really crystallise or unmix.", "cell": "Number 2 of 6. One cell's values scatter about the glass's.", "atoms_in_the_cell": {"In": 22, "O": 57, "Zn": 24}, "structure": {"method": "A learned potential's quench, last relaxed in r²SCAN+rVV10 by our DFT code.", "cubic_cell_side_angstrom": 10.893, "positions_angstrom": {"In": [[6.54, 10.26, 0.44], [1.99, 0.88, 8.06], [9.47, 7.4, 4.05], [3.96, 3.34, 5.98], [8.61, 8.7, 9.24], [1.56, 1.12, 1.86], [5.99, 6.69, 9.82], [8.86, 6.67, 0.85], [6.68, 7.41, 6.02], [1.08, 4.18, 7.68], [1.12, 6.95, 1.79], [9.2, 6.27, 7.73], [0.53, 4.08, 2.78], [7.54, 4.31, 2.74], [6.19, 7.62, 2.35], [9.85, 3.75, 0.2], [6.12, 0.66, 8.06], [2.24, 3.77, 10.8], [6.99, 1.87, 5.38], [0.74, 8.41, 6.72], [3.85, 0.8, 10.53], [6.57, 3.22, 10.76]], "O": [[7.89, 6.45, 2.78], [5.87, 1.32, 10.2], [5.26, 7.36, 4.17], [3.12, 4.68, 4.67], [7.86, 4.79, 0.52], [5.58, 5.53, 6.31], [2.63, 8.35, 2.26], [9.59, 6.88, 9.74], [8.69, 4.23, 7.54], [4.97, 6.8, 0.86], [5.94, 0.04, 5.89], [7.75, 3.66, 4.76], [6.74, 2.44, 1.86], [4.1, 7.35, 9.14], [4.36, 3.73, 0.22], [0.35, 2.22, 8.06], [5.44, 4.55, 2.89], [1.37, 2.37, 3.53], [3.15, 4.62, 7.62], [5.01, 2.17, 4.52], [2.27, 5.12, 1.61], [3.71, 1.13, 1.82], [0.66, 4.59, 9.68], [7.31, 7.25, 8.15], [9.41, 3.25, 2.37], [4.5, 9.72, 0.3], [1.83, 0.22, 10.79], [0.35, 6.04, 3.68], [4.12, 0.05, 8.44], [8.3, 0.62, 4.13], [2.94, 2.38, 9.31], [0.35, 4.01, 5.7], [9.67, 8.91, 7.42], [8.11, 1.23, 7.19], [1.79, 9.62, 8.12], [7.86, 8.62, 4.8], [0.07, 8.78, 4.74], [6.05, 4.67, 9.21], [8.67, 2.45, 9.98], [0.72, 2.76, 0.88], [6.02, 9.72, 2.53], [10.56, 5.46, 1.16], [10.09, 9.91, 10.24], [8.77, 6.25, 5.68], [10.07, 8.03, 2.01], [0.42, 6.39, 7.58], [0.27, 10.6, 2.65], [7.41, 10.36, 9.32], [1.57, 7.75, 10.69], [5.59, 2.69, 7.29], [2.71, 1.64, 6.23], [2.43, 7.33, 5.96], [0.01, 0.44, 5.92], [3.27, 10.06, 4.21], [4.87, 8.29, 6.71], [7.3, 8.06, 0.18], [8.4, 0.09, 1.14]], "Zn": [[4.11, 0.53, 5.26], [8.42, 1.55, 2.42], [4.01, 10.01, 2.32], [0.65, 6.54, 9.59], [1.54, 9.3, 3.58], [4.82, 5.51, 4.43], [1.61, 5.76, 5.12], [1.09, 9.53, 10.02], [0.91, 2.04, 5.36], [3.5, 8.0, 0.17], [9.95, 9.8, 1.34], [6.87, 10.12, 4.26], [8.97, 0.61, 10.19], [4.39, 3.66, 8.88], [3.9, 6.48, 7.25], [9.34, 4.33, 5.55], [3.89, 9.07, 8.21], [9.34, 2.48, 8.08], [10.1, 10.69, 4.3], [6.74, 4.36, 7.35], [4.2, 5.17, 1.58], [9.36, 10.71, 6.87], [3.85, 8.4, 5.05], [4.9, 2.51, 2.61]]}}, "density": {"method": "The volume that VASP's r²SCAN+rVV10 gave after the learned potential's quench.", "known_error": "It was 4% from the measured density (root mean square) in 45 oxide glasses and dense films.", "g_per_cm3": 6.43}, "thermal_conductivity": {"method": "Calculated by the harmonic theory of Allen and Feldman, in r²SCAN+rVV10 without spin, by our plane-wave PAW DFT code. That relaxed the cell's atoms again at its volume, to 0.003 eV/Å, and found its force constants by perturbation theory, at 500 eV and Γ. They were interpolated to 4×4×4 wavevectors, with the long-ranged forces of the Born charges. A mode's diffusivity sums its couplings to the others by the heat flux, and we gave that sum's delta function a Gaussian's standard deviation of 0.92 meV, which is four spacings of the lower half of the modes. The modes have Bose–Einstein statistics, and the structure is frozen at every temperature. Anharmonicity, the long free paths of sound waves, any electrons' heat and a film's interfaces are left out.", "known_error": "It usually reads low, and it failed its check on films. For about 55 bulk oxide glasses at room temperature, it gave a median 0.8 of the measured value, and 0.65 to 1.1 for eight in ten. About a quarter of those were measured as diffusivities, which we multiplied by our own heat capacities. For 19 oxide and nitride films the median was 0.8 too, but that range was 0.5 to 1.6, and it predicted the changes between one laboratory's films no better than assuming none. In–Zn and In–Ga–Zn oxides read 0.45 to 0.75, and no oxide of Hf or Zr could be checked. Other temperatures are nearly unchecked, and the cold values can be much lower still, as Si₃N₄'s was at 100 K.", "at_300_k_w_per_m_k": 0.83, "along_x_y_and_z_at_300_k_w_per_m_k": [0.845, 0.83, 0.814], "by_temperature_w_per_m_k": {"100 K": 0.481, "150 K": 0.625, "200 K": 0.721, "250 K": 0.786, "300 K": 0.83, "400 K": 0.882, "500 K": 0.909, "600 K": 0.925}}, "dielectric_response": {"method": "Perturbation theory in r²SCAN+rVV10 by our DFT code, on a shifted 2×2×2 mesh, with the ions' part from the harmonic modes at Γ. One soft mode can dominate that part in a cell.", "known_error": "These weren't themselves checked against measurements. In 356 oxide cells both constants were a median 2% above those of a method in VASP, whose static constant erred by about 25% against measured oxides. That one was 1.6 to 1.8 times too high for five of nine films with much La or Zr, and only 0.4 to 0.6 of the four highest measured constants, those of Nb₂O₅, SrTa₂O₆, LaLuO₃ and a bismuth borate.", "electronic_dielectric_constant": 4.6, "static_dielectric_constant": 14.2, "mean_born_charges_e": {"In": 3.24, "O": -2.14, "Zn": 2.12}}, "run_times": ["r²SCAN+rVV10 relaxation, perturbation theory with a field and Allen–Feldman sums in our DFT code (103 atoms): 660 s on 16 vCPUs (AMD EPYC)."]}